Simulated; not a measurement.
{"formula": "Cs4PtP2", "space_group": "R-3m", "property": "electric field gradients and quadrupole couplings", "method": {"name": "r²SCAN+rVV10", "program": "dft", "known_error": "In our tests on 74 crystals, none a known magnet or with a U, 83 quadrupole couplings lay typically 10% from the measured ones, but small ones can be far off, and in four salts with nearly degenerate d orbitals Fe's Mössbauer splittings were mostly 1.6 to 3 times too large."}, "notes": ["The gradients are for atoms at rest. Vzz is the tensor's principal value of largest size. A coupling is the size of eQVzz/h, for the isotope's tabulated quadrupole moment Q (Stone, IAEA, INDC(NDS)-0833, 2021). A site's number counts its element's sites in the structure's order.", "Spin–orbit coupling is left out, which can move the gradients at and beside Pt. In our tests it moved some heavy elements' by next to nothing, and Bi's in Bi₂Se₃ by over half.", "The gradients are those of the magnetic state, whose order, uneven filling of the orbitals or slight distortion can give a site a gradient or an asymmetry that the structure's symmetry forbids. Where it makes a site's atoms differ, the largest is given. An NQR line leaves out the hyperfine field of that order, which would split it.", "The remaining notes are on the crystal's structure and ground state.", "A non-collinear magnetic order, of which none was calculated, may be lower.", "Without a U, the gap in r²SCAN+rVV10 of a compound with moments on an open d shell can be several times too narrow.", "The magnetic orders were compared without spin–orbit coupling, which is strong on Pt, and can change which is lowest.", "r²SCAN+rVV10 can choose the wrong magnetic order, or give one to a crystal that really has none."], "caution": "The crystal's structure or ground state is in some doubt; see the notes after the results.", "structure": {"cell": {"a": 6.036, "c": 27.31}, "sites": [["Cs", "6c", 0, 0, 0.2124], ["Cs", "6c", 0, 0, 0.3714], ["Pt", "3a", 0, 0, 0], ["P", "6c", 0, 0, 0.0822]], "relaxed_in": "r²SCAN+rVV10", "starting_structure": "a calculated one, made by putting other elements into a structure from the Materials Project or the Crystallography Open Database and relaxing it with the learned potential PET-OMat"}, "values": {"sites": {"Cs1": {"Vzz_1e21_V_per_m2": 0.68, "asymmetry": 0.47, "Vzz_axis": "along c (towards a neighbouring P)", "isotope": "133Cs", "quadrupole_coupling_size_MHz": 0.056, "highest_NQR_line_MHz": 0.012}, "Cs2": {"Vzz_1e21_V_per_m2": 13.0, "asymmetry": 0.01, "Vzz_axis": "along c", "isotope": "133Cs", "quadrupole_coupling_size_MHz": 1.08, "highest_NQR_line_MHz": 0.231}, "Pt": {"Vzz_1e21_V_per_m2": null}, "P": {"Vzz_1e21_V_per_m2": -6.5, "asymmetry": 0.01}}}, "ground_state": {"method": "r²SCAN+rVV10", "program": "dft", "energy_above_hull_meV_per_atom": 21, "magnetic_order": "antiferromagnetic"}, "notes_on_the_results": {"notes": ["In 10²¹ V/m², Vzz comes out as −52.2 (asymmetry 0.01) at Pt. That isn't given as a value, since it's what is left of large parts that cancel, on which our codes have disagreed.", "The remaining notes are on the crystal's structure and ground state.", "In its magnetic order, a distortion strains the crystal by up to 0.2%, which is averaged out in the structure that is given."]}, "run_times": {"this_property": ["r²SCAN+rVV10 single point with electric field gradients (14 atoms, 100 k-points, spin-polarised): 39 s on 16 vCPUs (Intel Xeon)."]}}